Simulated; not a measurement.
{"formula": "Y2Ru", "space_group": "I4/mmm", "property": "Mössbauer parameters", "of": {"nucleus": "99Ru"}, "method": {"name": "r²SCAN+rVV10", "program": "dft", "known_error": "In our tests its isomer shifts missed 11 measured ones by 0.06 mm/s on average, of a range of 1.9."}, "notes": ["The parameters are for atoms at rest. Velocities are for the γ ray of 89.4 keV. The coupling is eQVzz, for the excited level's tabulated quadrupole moment Q of +231 mb (Stone, IAEA, INDC(NDS)-0833, 2021).", "The isomer shift is against Ru metal, from the density at the nucleus by a straight line that is fitted to the measured shifts of 11 sites. Four of those are complex ions, which we calculated in salts of our own choice. We haven't compared this nucleus's calculated couplings with measured ones."], "structure": {"cell": {"a": 3.394, "c": 12.976}, "sites": [["Y", "4e", 0, 0, 0.3737], ["Ru", "2a", 0, 0, 0]], "relaxed_in": "r²SCAN+rVV10", "starting_structure": "a calculated one from the Alexandria database"}, "values": {"sites": {"Ru": {"isomer_shift_mm_per_s": 0.03, "quadrupole_coupling_mm_per_s": 0.49, "Vzz_1e21_V_per_m2": 6.3, "asymmetry": 0, "Vzz_axis": "along c"}}}, "ground_state": {"method": "r²SCAN+rVV10", "program": "dft", "energy_above_hull_meV_per_atom": 1, "magnetic_order": "none"}, "notes_on_the_results": {"notes": ["By Löwdin's projections, Ru's d orbitals hold 7.51 electrons, and dxy + dx²−y² − (dxz + dyz)/2 − dz² is −0.11, with z along the axis of Vzz. These counts move charge from anions to cations, so they compare only between sites with like neighbours, and to about 0.03 electron. A positive imbalance makes Vzz more positive, but uneven p orbitals, which aren't counted, often outweigh it."]}, "run_times": {"this_property": ["r²SCAN+rVV10 single point with electric field gradients (3 atoms, 13,824 k-points): 15 s on 16 vCPUs (Intel Xeon).", "r²SCAN+rVV10 single point with electric field gradients (3 atoms, 6,561 k-points): 28 s on 4 vCPUs (Intel Xeon).", "r²SCAN+rVV10 single point (3 atoms, 3,087 k-points): 25 s on 4 vCPUs (Intel Xeon).", "Together these used 7.5 vCPU-minutes."]}}